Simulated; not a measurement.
{"formula": "MgSnAsP", "space_group": "I2_12_12_1", "property": "point defect", "of": {"defect": "As vacancy"}, "method": {"name": "r²SCAN+rVV10 supercell at one k-point, searched from several starting structures in PBEsol, corrected for its size, and set against HSE06's band edges", "program": "VASP 6.6.1, with our DFT code for the band edges and the permittivity, and pydefect 0.10.1 for the correction", "known_error": "Seven anion vacancies' levels were 0.6 eV from measured ones on average; formation energies were 0.5 eV off for Schottky and Frenkel pairs, nearly all in halides, and a like calculation of neutral oxygen vacancies was 0.8 eV off."}, "notes": ["Charges from +3 to −1 were calculated, in a supercell of 48 atoms whose images lie 11.1 Å apart. There, at one mean-value k-point, away from Γ, VASP relaxed 13 defect structures with PBEsol, and then, with r²SCAN+rVV10, the best at each charge that the defect held. A relaxation stops, often at its first step in the second functional, once it is predicted to gain under 4 meV more in the first or 8 meV in the second, and that gain is counted. One that runs out of steps may have up to 50 meV left. The size correction (after Kumagai and Oba) uses a static permittivity of 10.9 to 11.8 by axis.", "The remaining notes are on the crystal's structure and ground state.", "The gap in r²SCAN+rVV10 is typically 20 to 30% too narrow, by our tests."], "structure": {"cell": {"a": 5.934, "b": 6.011, "c": 11.674}, "sites": [["Mg", "4c", 0, 0.25, 0.1169], ["Sn", "4c", 0, 0.25, 0.6235], ["As", "4a", 0.7562, 0, 0.25], ["P", "4b", 0.25, 0.9916, 0]], "relaxed_in": "r²SCAN+rVV10", "starting_structure": "a calculated one from the Open Quantum Materials Database"}, "values": {"host_band_gap_eV": 1.71, "stable_charges": [1, 0, -1], "transition_levels": [{"charges": "+1/0", "above_valence_band_eV": 0.59, "below_conduction_band_eV": 1.12}, {"charges": "0/-1", "above_valence_band_eV": 0.86, "below_conduction_band_eV": 0.85}], "formation_energy_with_fermi_level_at_valence_band_top_eV": {"+3": 1.74, "+1": 1.28, "0": 1.87, "-1": 2.73}, "formation_energy_with_fermi_level_in_mid_gap_eV": 1.87, "growth_for_these_energies": {"favours_the_defect": "most", "chemical_potentials_from_elements_at_0_K_eV": {"As": -0.18}, "in_equilibrium_with": ["solid Sn₄As₃ from the Materials Project", "solid Mg₃P₂ from the Materials Project", "solid MgP₄ from the Materials Project"]}, "unpaired_electrons": {"+1": 0, "0": 1, "-1": 0}, "capture_of_a_carrier": {"charge_before": -1, "captures": "hole", "zero_phonon_line_eV": 0.86, "relaxation_energy_eV": 0.26, "mean_phonon_energy_meV": 17, "huang_rhys_factor": 15.9, "classical_barrier_to_nonradiative_capture_eV": 0.34, "emission_peak_if_radiative_eV": 0.6, "emission_width_at_300_K_eV": 0.28}}, "ground_state": {"method": "r²SCAN+rVV10", "program": "our DFT code", "energy_above_hull_meV_per_atom": 3, "magnetic_order": "none"}, "notes_on_the_results": {"notes": ["Aligned by the mean electrostatic potential, HSE06's valence-band top lies 0.22 eV below r²SCAN+rVV10's, and its conduction-band bottom 0.11 eV above r²SCAN+rVV10's, whose gap is 1.38 eV with the supercell's settings. These values leave out spin–orbit coupling, which narrows the ground state's gap by 0.04 eV. Unless it is said below, a deep level stays put while those edges move, so its depth changes by that edge's shift.", "At a charge of +1, its 2 nearest Mg (at first 2.60 Å away) move about 0.15 Å outwards, and its 2 nearest Sn (at first 2.60 Å away) move about 0.25 Å inwards. At a charge of 0, with one unpaired electron and 64% of the atoms' spin on two Sn and two P, its 2 nearest Mg (at first 2.60 Å away) move about 0.05 Å inwards, and its 2 nearest Sn (at first 2.60 Å away) move about 0.3 Å inwards. At a charge of −1, its 2 nearest Mg (at first 2.60 Å away) move about 0.25 Å inwards, and its 2 nearest Sn (at first 2.60 Å away) move about 0.35 Å inwards.", "At a charge of +3 it or the atoms near it can rearrange, but the best such structure that was found misses being stable by 0.46 eV where it comes nearest: its 2 nearest Mg (at first 2.60 Å away) move about 0.35 Å outwards, and its 2 nearest Sn (at first 2.60 Å away) move about 0.5 Å outwards.", "These energies put the crystal 3 meV per atom above its competing phases of other formulas, which is within the functional's error, so it is taken as level with them, which narrows the chemical potentials' range or fixes them.", "At a charge of −1 the defect can capture a hole from the valence-band top, which frees 0.86 eV. The atoms then move, by 5.5 amu^½ Å in mass-weighted distance, and give 0.26 eV to phonons, so the emission peaks at 0.60 eV. Of that relaxation, 0.04 eV is the correction for the cell's size, mostly for the ions' polarisation beyond it. The motion and its forces are only those within the cell. By the forces that set off that motion, the phonons' mean energy is 17 meV, and so the Huang–Rhys factor is 16. That makes the band 0.16 eV wide at half its height in the cold, and 0.28 eV at 300 K. The two states' parabolas cross 0.34 eV up, which is the classical barrier to capture without light. Any error in HSE06's gap passes into these energies. Stiff modes rule the phonons' mean energy, so the Huang–Rhys factor is a lower bound. In our tests in GaN, this method's emission peaks were 0.15 to 0.9 eV too low."]}, "run_times": {"this_property": ["Our DFT code, r²SCAN single point, 2 runs (8 atoms): 4 s (48 k-points) and 14 s (200 k-points) on 4 vCPUs.", "Our DFT code, r²SCAN single point with band energies, 3 runs (8 atoms): from 5 s (5×5×5 k-mesh, bands at 4 k-points) to 22 s (48 k-points, bands at 76 k-points) on 4 vCPUs, summing to 41 s.", "Our DFT code, HSE06 single point with band energies (8 atoms, 75 k-points, bands at 3 k-points): 69 s on 16 vCPUs (AMD EPYC).", "Our DFT code, r²SCAN DFPT Γ-point phonons, permittivity and Born charges with their ground state (8 atoms, 135 k-points, 540-point k-mesh for the density and further k-points of its own for the field's response): 82 s on 16 vCPUs (AMD EPYC).", "pydefect, finite-size charge corrections, 17 runs: 2 to 3 s each on 4 vCPUs (AMD EPYC), summing to 35 s.", "Its runs, timed or not, include those on the perfect crystal, and any on an element, but not those behind its hull of competing phases."]}}